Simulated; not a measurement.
{"formula": "K4HgNp3O12", "space_group": "Im-3m", "property": "band gap", "method": {"name": "HSE06, without phonons or spin–orbit coupling", "program": "dft", "known_error": "We have no test on such magnets, and in our tests on four magnetic dioxides of actinides HSE06 missed the measured gap by 0.3 eV on average."}, "notes": ["Spin–orbit coupling, which is left out, splits a partly filled f shell, and may change this gap markedly.", "The remaining notes are on the crystal's structure and ground state.", "A partly filled 5f shell has several states in r²SCAN, and a calculation can end in one that is up to 0.1 eV per atom above the lowest, with another gap and another ranking of the magnetic orders.", "The ground state's moments on neptunium are the spins alone, without the orbital moments that spin–orbit coupling brings. The real moments on neptunium, and their order, may be quite different, or they may vanish.", "r²SCAN puts the filled 5f levels of neptunium too high and the empty ones too low, so the real gap may be much wider than r²SCAN's, as it was by 1.5 to 2 eV in our tests of three dioxides.", "r²SCAN can choose the wrong magnetic order, or give one to a crystal that really has none."], "caution": "The crystal's structure or ground state is in some doubt; see the notes after the results.", "structure": {"cell": {"a": 8.542}, "sites": [["K", "8c", 0.25, 0.25, 0.25], ["Hg", "2a", 0, 0, 0], ["Np", "6b", 0, 0.5, 0.5], ["O", "12d", 0.25, 0, 0.5], ["O", "12e", 0.2747, 0, 0]], "relaxed_in": "r²SCAN", "starting_structure": "a calculated one from the Alexandria database"}, "values": {"band_gap_eV": 2.68, "gap_type": null, "least_direct_gap_eV": null, "band_gap_with_spin_orbit_eV": null}, "ground_state": {"method": "r²SCAN", "program": "dft", "energy_above_hull_meV_per_atom": 7, "band_gap_eV": 1.6, "band_gap_with_spin_orbit_eV": 1.2, "magnetic_order": "antiferromagnetic"}, "notes_on_the_results": {"notes": ["Whether the gap is direct is left open, since the calculated cell, of 40 atoms, is nearly 8 copies of a smaller one, whose bands it folds together.", "HSE06 with spin–orbit coupling isn't set up here for magnets. The change that the coupling makes in r²SCAN would leave a gap of 2.28 eV, but what it does to this partly filled shell there needn't hold in HSE06.", "The remaining notes are on the crystal's structure and ground state.", "The ground state's band edges weren't searched for again with spin–orbit coupling, so its gap with that may be too wide."]}, "run_times": {"this_property": ["HSE06 single point with band energies, 2 runs (40 atoms, 3×3×3 k-mesh, bands at 3 k-points, spin-polarised): 4.0 to 5.0 min each on 32 vCPUs.", "PBEsol+U single point, 2 runs (40 atoms, 4 k-points, spin-polarised): 15 to 31 s each on 4 vCPUs.", "PBEsol+U search for the lowest filling of the orbitals (40 atoms, 4 k-points, spin-polarised, light settings): 29 s on 4 vCPUs (Intel Xeon).", "Together these used 4.9 vCPU-hours."]}}